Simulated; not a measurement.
{"formula": "CaBi2O4", "space_group": "C2/c", "property": "point defect", "of": {"defect": "interstitial H"}, "method": {"name": "HSE06 supercell at one k-point, with the atoms held where r²SCAN left them after a search in PBEsol, and corrected for its size", "program": "VASP 6.6.1, with our DFT code for the band gap and the permittivities, and pydefect 0.10.1 for the correction", "known_error": "Hydrogen's levels were 0.09 eV from measured ones on average in eight semiconductors, though in wide gaps it came out deep where a shallow state is also seen."}, "notes": ["Charges from +1 to −1 were calculated, in a supercell of 56 atoms whose images lie 10.2 Å apart. There, at one mean-value k-point, away from Γ, VASP relaxed eleven defect structures with PBEsol, and then, with r²SCAN, the best at each charge that the defect held. A relaxation stops, often at its first step in the second functional, once it is predicted to gain under 4 meV more in the first or 8 meV in the second, and that gain is counted. One that runs out of steps may have up to 50 meV left. The size correction (after Kumagai and Oba) uses a static permittivity of 8 to 23 by axis.", "Only its likeliest places were calculated, so a lower one may have been missed. Only the nearest neighbours are listed, so longer bonds may be left out.", "In such a compound of Bi, HSE06's gap may be too wide as well as too narrow, and the levels' depths err with it.", "The remaining notes are on the crystal's structure and ground state.", "With spin–orbit coupling a gap in r²SCAN is usually too narrow, so it needn't be nearer the real one than the gap without."], "caution": "The crystal's structure or ground state is in some doubt; see the notes after the results.", "structure": {"cell": {"a": 16.814, "b": 11.64, "c": 12.342, "beta": 125.02}, "sites": [["Ca", "8f", 0.0469, 0.1007, 0.4188], ["Ca", "8f", 0.2066, 0.2129, 0.3365], ["Bi", "8f", 0.0624, 0.4065, 0.4395], ["Bi", "8f", 0.0844, 0.26, 0.9888], ["Bi", "8f", 0.1472, 0.0976, 0.7683], ["Bi", "8f", 0.1911, 0.4618, 0.7844], ["O", "8f", 0.004, 0.1069, 0.9242], ["O", "8f", 0.0597, 0.3657, 0.6054], ["O", "8f", 0.0644, 0.2834, 0.1392], ["O", "8f", 0.1019, 0.062, 0.2844], ["O", "8f", 0.1452, 0.2722, 0.4532], ["O", "8f", 0.1873, 0.0826, 0.6356], ["O", "8f", 0.2002, 0.4899, 0.6216], ["O", "8f", 0.2239, 0.1844, 0.1595]], "relaxed_in": "r²SCAN", "starting_structure": "a calculated one from the Materials Project"}, "values": {"host_band_gap_eV": 3.67, "stable_charges": [1, -1], "transition_levels": [{"charges": "+1/-1", "above_valence_band_eV": 3.15, "below_conduction_band_eV": 0.52}]}, "ground_state": {"method": "r²SCAN", "program": "our DFT code", "energy_above_hull_meV_per_atom": 0, "magnetic_order": "none"}, "notes_on_the_results": {"notes": ["VASP then ran HSE06 on three of the defect's structures and on the perfect cell, with the atoms held. Those are the states that were stable in r²SCAN or might become so, and the hybrid hasn't tested any other charge. The valence-band top is the perfect cell's highest level, moved by r²SCAN's step from its k-point to the true top, and the gap of 3.7 eV is HSE06's by our DFT code. These values leave out spin–orbit coupling, which narrows the ground state's gap by 0.12 eV.", "As the Fermi level rises through the gap, the defect's charge goes from +1 to −1. (+1/−1) lies 3.15 eV above the valence-band top and 0.52 eV below the conduction-band bottom. It takes more than one electron at once (negative U), and there the charge 0 lies 0.47 eV higher by a hydrogen-like estimate.", "Counting from the valence-band top, the study from r²SCAN's energies, in the same gap, has (+1/−1) at 2.97 eV.", "At a charge of +1, it has 1 O at 1.04 Å. At a charge of −1, it has 3 Bi at 2.35 to 2.79 Å and 2 O at 2.74 to 2.77 Å.", "The remaining notes are on the crystal's structure and ground state.", "Learned potentials relaxed some other structures of this formula and put them higher, and DFT didn't calculate them, so one may still be lower.", "The ground state's band edges weren't searched for again with spin–orbit coupling, so its gap with that may be too wide.", "Without spin–orbit coupling, a wide gap in r²SCAN of an oxide of Bi is typically within about 10% of the measured edge of absorption."]}, "run_times": {"this_property": ["Our DFT code, r²SCAN single point (56 atoms, 12 k-points): 10 s on 16 vCPUs (AMD EPYC).", "Our DFT code, HSE06 single point with band energies (56 atoms, 9 k-points, bands at 1 k-point): 4.9 min on 32 vCPUs (AMD EPYC).", "Our DFT code, r²SCAN single point with band energies (56 atoms, 3×3×3 k-mesh, bands at 4 k-points): 23 s on 16 vCPUs (AMD EPYC).", "Our DFT code, r²SCAN DFPT Γ-point phonons, permittivity and Born charges with their ground state (56 atoms, 12 k-points, further k-points of its own for the field's response): 6.2 min on 16 vCPUs (AMD EPYC).", "pydefect, finite-size charge corrections, 13 runs: 2 to 4 s each on 4 vCPUs, summing to 31 s.", "Its runs, timed or not, include those on the perfect crystal, and the semilocal search for the defect's structures."]}}